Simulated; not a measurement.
{"formula": "VRhIr", "space_group": "Cmcm", "property": "optical response and colour of a metal", "method": {"name": "r²SCAN", "program": "dft", "known_error": "In our tests on 21 metals, its reflectance near 633 nm missed the measured one by 4 percentage points in the median, but by 19 to 28 in copper, TiN and AuAl₂, and in an earlier test by 38 in VN."}, "notes": ["The spectrum is that of independent particles, without local fields or spin–orbit coupling. The free electrons' damping isn't calculated, but taken as 0.1 eV. The transitions between bands are smeared by 0.1 eV, and their lifetimes, which would smooth peaks and dips, are left out.", "A reflectance is a flat surface's at normal incidence, and the colour is that of its mirror reflection in daylight. They and ε are means over polarisations. The film is free-standing and has that mean ε, and the sunlight is AM1.5G. The sphere is far smaller than the wavelength, and a value for a range is a mean over photon energy. The dip is the lowest clear local minimum from 390 to 750 nm, and its place is only rough.", "The lowest plasmon is taken as the first energy at which ε₁ rises through zero with an ε₂ under 2, or under 5 if that zero is sharp."], "values": {"unscreened_plasma_energy_of_free_electrons_eV": 4.74, "least_unscreened_plasma_energy_over_polarisations_eV": 4.31, "polarisation_of_plasmon_and_onset": "along c", "lowest_plasmon_eV": null, "interband_onset_eV": null, "reflectance_percent": {"450 nm": 69, "550 nm": 71, "633 nm": 69, "650 nm": 68}, "permittivity_at_633_nm": {"ε1": -1.1, "ε2": 55}, "dip_in_reflectance": {"wavelength_nm": 720, "reflectance_percent": 66}, "interband_ε2": {"0.5 eV": 98, "0.75 eV": 88, "1 eV": 67, "1.25 eV": 54, "1.5 eV": 56, "2 eV": 54, "3 eV": 29, "5 eV": 7.7}, "plasmonic_quality_−ε1/ε2_at_633_nm": 0.02, "colour_CIELAB": {"L*": 87, "a*": -1, "b*": 1, "C*": 1}, "sunlight_absorbed_by_an_opaque_piece_percent": 30, "daylight_through_a_10_nm_film_percent": 7, "width_of_hyperbolic_range_eV": 0.0, "absorption_of_a_small_sphere_in_water_um2_per_um3": {"400 to 700 nm": 6.3, "700 to 1350 nm": 2.5}, "mean_interband_ε2_from_800_to_2500_nm": 71}, "structure": {"cell": {"a": 3.697, "b": 11.574, "c": 3.822}, "sites": [["V", "4c", 0, 0.0897, 0.25], ["Rh", "4c", 0, 0.7487, 0.25], ["Ir", "4c", 0, 0.4186, 0.25]], "relaxed_in": "r²SCAN", "starting_structure": "a calculated one from the Alexandria database"}, "ground_state": {"method": "r²SCAN", "program": "dft", "energy_above_hull_meV_per_atom": 65, "magnetic_order": "none"}, "notes_on_the_results": {"notes": ["The free electrons' plasma energy is 4.74 eV (4.3 along a, 4.3 along b and 5.5 along c). The plasmon is given for light polarised along c, where the crystal conducts best. That polarisation's ε₁ first rises through zero at 1.14 eV, but with an ε₂ of 52 that is too damped to count as a plasmon. That polarisation has no plasmon up to 24 eV.", "For light polarised along c, the ε₂ of the transitions between bands is already over 1 at 0.3 eV, the lowest energy that is looked at, so no onset is given.", "At 633 nm, by axis, ε is 4.4 + 55i along a, −16 + 61i along b and 8.2 + 49i along c. Depending on the polarisation, it reflects 68% along a, 74% along b and 65% along c, a contrast of 9 points.", "The absorption of a small sphere of it in water has no strong, clear peak between 0.5 and 5 eV, but rises to 47 μm² per μm³ by 5 eV. The sphere's plasmon needs ε₁ near −3.5 and a small ε₂.", "From 0.41 eV to 1.14 eV, ε₁ is negative for one polarisation and positive for another, and that is the widest of several such stretches. But to count as hyperbolic it has to be larger in size than ε₂ in both, and no such range is 0.05 eV wide. Within that stretch it comes nearest at 0.55 eV, where ε is 32 + 102i along a, −13 + 115i along b and −39 + 114i along c."]}, "run_times": {"this_property": ["r²SCAN single point with independent-particle optics (6 atoms, 756 k-points, 378-point k-mesh for the optics, 105 bands, k·p interpolation between the k-points): 57 s on 4 vCPUs (AMD EPYC)."]}}